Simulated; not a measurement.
{"formula": "Na3(CO3)Cl", "space_group": "R-3c", "property": "orbital make-up of the electronic states", "method": {"name": "r²SCAN, with Löwdin's projections of the states", "program": "our DFT code", "known_error": "In our tests on 61 crystals, our DFT code and VASP agreed within 0.05 eV on a centre and 1 point on a share nine times in ten, but another choice of orbitals often changes a share by 10 to 60% of itself, and typically moves a centre by 0.1 eV, or by 0.3 for an early metal's d and 0.7 for a metal's p."}, "notes": ["Our DFT code projects the states on free atoms' orbitals, made orthogonal by Löwdin's method, and our own script averages over energy, so counts and shares are approximate.", "A shell's centre is the mean energy of the middle 80% of its filled states, over all its element's atoms, and its marks are the means around their 10% and 90% points. Its count includes its share of the bonds, so a formally empty shell has one too.", "What a shell has below the lowest energy that is counted, as in the 2s bands of N, O and F, is left out, so its count can be short.", "Energies are from the valence-band top, and states are counted down to −12 eV. A shell may have gaps between its marks, so its centre is a mean and needn't be a level. Weight in a distant band can pull a mark far out, and the centre too.", "The shares of the highest filled and the lowest empty state are means over any states that are degenerate with them. Those within 0.3 eV can differ, since a flatter band nearby can outweigh that state.", "The remaining notes are on the crystal's structure and ground state.", "The gap in r²SCAN is typically 20 to 30% too narrow, by our tests."], "caution": "Some of these results are doubtful; see the notes after them.", "values": {"filled_shells": {"C 2p": {"electrons_per_atom": 1.4, "centre_eV": -5.67, "lower_mark_eV": -5.8, "upper_mark_eV": -5.5}, "O 2p": {"electrons_per_atom": 4.9, "centre_eV": -2.8, "lower_mark_eV": -6.4, "upper_mark_eV": -0.5}, "Cl 3p": {"electrons_per_atom": 5.8, "centre_eV": -2.12, "lower_mark_eV": -2.7, "upper_mark_eV": -1.5}}, "shares_within_0.3_eV_of_the_valence_band_top_percent": {"O 2p": 98, "Cl 3p": 1, "the rest": 1}, "shares_within_0.3_eV_of_the_conduction_band_bottom_percent": {"Cl 3p": 1, "O 2p": 1, "the rest": 98}, "shares_of_the_highest_filled_state_percent": {"O 2p": 99, "Cl 3p": 1, "the rest": 1}, "shares_of_the_lowest_empty_state_percent": {"the rest": 100}}, "structure": {"cell": {"a": 7.81, "c": 12.861}, "sites": [["Na", "18e", 0.3492, 0, 0.25], ["C", "6a", 0, 0, 0.25], ["O", "18e", 0.8344, 0, 0.25], ["Cl", "6b", 0, 0, 0]], "relaxed_in": "r²SCAN", "starting_structure": "a calculated one, made by putting other elements into a structure from the Materials Project or the Crystallography Open Database and relaxing it with the learned potential PET-OMat"}, "ground_state": {"method": "r²SCAN", "program": "our DFT code", "energy_above_hull_meV_per_atom": 17, "magnetic_order": "none"}, "notes_on_the_results": {"notes": ["The rest of the states lies in shells that aren't named, such as most elements' outer s, or in no orbital, as between the atoms. At the conduction-band bottom it is so large that the named shells are a poor description. Most metals' empty p shells aren't projected on, so their neighbours' counts and shares take in part of that weight."]}, "run_times": {"this_property": ["Our DFT code, r²SCAN single point with density of states (16 atoms, 5×5×5 k-mesh, 10×10×10 k-mesh for the density of states): 23 s on 16 vCPUs (Intel Xeon)."]}}